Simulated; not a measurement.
{"formula": "Ag5Zn", "space_group": "Cm", "property": "optical response and colour of a metal", "method": {"name": "r²SCAN", "program": "dft", "known_error": "In our tests on 21 metals, its reflectance near 633 nm missed the measured one by 4 percentage points in the median, but by 19 to 28 in copper, TiN and AuAl₂, and in an earlier test by 38 in VN."}, "notes": ["The spectrum is that of independent particles, without local fields or spin–orbit coupling. The free electrons' damping isn't calculated, but taken as 0.1 eV. The transitions between bands are smeared by 0.1 eV, and their lifetimes, which would smooth peaks and dips, are left out.", "A reflectance is a flat surface's at normal incidence, and the colour is that of its mirror reflection in daylight. They and ε are means over polarisations. The film is free-standing and has that mean ε, and the sunlight is AM1.5G. The sphere is far smaller than the wavelength, and a value for a range is a mean over photon energy.", "r²SCAN puts the filled d bands of Ag too high, so any transitions from them begin too low, in a true metal by some tenths of an eV.", "The lowest plasmon is taken as the first energy at which ε₁ rises through zero with an ε₂ under 2, or under 5 if that zero is sharp."], "values": {"unscreened_plasma_energy_of_free_electrons_eV": 7.89, "least_unscreened_plasma_energy_over_polarisations_eV": 7.69, "polarisation_of_plasmon_and_onset": "none, as they are those of the mean ε", "lowest_plasmon_eV": null, "interband_onset_eV": null, "reflectance_percent": {"450 nm": 87, "550 nm": 90, "633 nm": 90, "650 nm": 89}, "permittivity_at_633_nm": {"ε1": -22, "ε2": 6.8}, "interband_ε2": {"0.5 eV": 86, "0.75 eV": 49, "1 eV": 22, "1.25 eV": 12, "1.5 eV": 10, "2 eV": 5.4, "3 eV": 1.5, "5 eV": 3.8}, "plasmonic_quality_−ε1/ε2_at_633_nm": 3.2, "colour_CIELAB": {"L*": 96, "a*": -1, "b*": 2, "C*": 2}, "sunlight_absorbed_by_an_opaque_piece_percent": 12, "daylight_through_a_10_nm_film_percent": 40, "width_of_hyperbolic_range_eV": 0.0, "absorption_of_a_small_sphere_in_water_um2_per_um3": {"400 to 700 nm": 24, "700 to 1350 nm": 1.4}, "mean_interband_ε2_from_800_to_2500_nm": 32}, "structure": {"cell": {"a": 10.582, "b": 2.92, "c": 6.789, "beta": 106.67}, "sites": [["Ag", "2a", 0, 0, 0], ["Ag", "2a", 0.0418, 0, 0.6056], ["Ag", "2a", 0.3216, 0, 0.6774], ["Ag", "2a", 0.3726, 0, 0.2574], ["Ag", "2a", 0.6601, 0, 0.3361], ["Zn", "2a", 0.7103, 0, 0.935]], "relaxed_in": "r²SCAN", "starting_structure": "a calculated one from the Alexandria database"}, "ground_state": {"method": "r²SCAN", "program": "dft", "energy_above_hull_meV_per_atom": 13, "magnetic_order": "none"}, "notes_on_the_results": {"notes": ["The free electrons' plasma energy is 7.89 eV (8.2 at 14° from c, 7.8 at 30° from a and 7.7 along b). The mean ε₁ first rises through zero at 7.16 eV, but with an ε₂ of 2.0 that is too damped to count as a plasmon. With such a loss a zero counts only if its width is under a fifth of its energy, and this one's width is 4.85 eV. The mean ε has no plasmon up to 22 eV.", "Up to 8 eV, the mean ε₂ of the transitions between bands has a local peak of 4.1 at 3.9 eV. It is already over 1 at 0.3 eV, the lowest energy that is looked at, so no onset is given.", "At 633 nm, depending on the polarisation, the reflectance runs from 84 to 92%, a contrast of 8 points.", "Between 0.5 and 5 eV, a small sphere of it in water absorbs with its most prominent peak at 3.27 eV, where its cross-section for each volume is 152 μm² per μm³ and ε is −3.3 + 1.6i for the polarisation that absorbs most. The sphere's plasmon needs ε₁ near −3.5 and a small ε₂.", "From 6.97 eV to 7.32 eV, ε₁ is negative for one polarisation and positive for another. But to count as hyperbolic it has to be larger in size than ε₂ in both, and no such range is 0.05 eV wide. Within that stretch it comes nearest at 7.17 eV, where ε is −0.12 + 2.1i at 23° from c and 0.11 + 2.0i along b."]}, "run_times": {"this_property": ["r²SCAN single point with independent-particle optics (6 atoms, 750 k-points, 86 bands, k·p interpolation between the k-points): 3.7 min on 4 vCPUs (Intel Xeon)."]}}